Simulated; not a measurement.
{"formula": "Ca2TiNbO6", "space_group": "P2_1/m", "property": "altermagnetism and spin splitting", "method": {"name": "r²SCAN+U (U = 1.4 eV on Ti)", "program": "dft", "known_error": "Its classing of a given order agreed with a second analysis for all 137 antiferromagnets in our tests, so it is as sure as the calculated order and structure."}, "notes": ["These values belong to the calculated collinear order, which may well not be the real one, and another order would have others.", "The remaining notes are on the crystal's structure and ground state.", "r²SCAN+U can choose the wrong magnetic order, or give one to a crystal that really has none.", "A U can give moments to a compound with one d electron that really has none, as it does the metal SrVO₃, and VO₂, whose ions really pair."], "values": {"is_altermagnet": false, "largest_spin_moment_within_a_sphere_μB": 0.63, "best_other_order_less_best_altermagnet_meV_per_magnetic_atom": -11}, "structure": {"cell": {"a": 5.468, "b": 7.71, "c": 5.642, "beta": 90.23}, "sites": [["Ca", "2e", 0.014, 0.25, 0.4393], ["Ca", "2e", 0.4852, 0.25, 0.9535], ["Ti", "2a", 0, 0, 0], ["Nb", "2d", 0.5, 0, 0.5], ["O", "2e", 0.5978, 0.25, 0.5305], ["O", "2e", 0.9077, 0.25, 0.0247], ["O", "4f", 0.2112, 0.0489, 0.6985], ["O", "4f", 0.3037, 0.0509, 0.2135]], "relaxed_in": "r²SCAN+U (U = 1.4 eV on Ti)", "starting_structure": "a calculated one from the Open Quantum Materials Database"}, "ground_state": {"method": "r²SCAN+U", "program": "dft", "energy_above_hull_meV_per_atom": 12, "magnetic_order": "antiferromagnetic"}, "notes_on_the_results": {"notes": ["In the calculated order, spins are parallel out to 5.47 Å, and opposed in all of the Ti–Ti pairs at 5.64 Å and in none at 6.69 Å. The real crystal's pattern can be another.", "It isn't an altermagnet, since a translation takes one spin's atoms to the other's, which makes the two spins' bands the same at every k-point. Of the orders that were searched, the best altermagnet lies 11 meV per Ti higher. That compares the best order of each sort on the structure and k-points of the search's rougher runs, and so leaves out what each gains by relaxing."]}}